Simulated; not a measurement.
{"formula": "La2MnCrO6", "space_group": "P2_1/c", "property": "effective masses", "method": {"name": "r²SCAN+U without spin–orbit coupling or phonons, as the bare bands' conductivity masses, averaged over each edge's carriers at 300 K", "program": "The DFT code and BoltzTraP2 26.3.1", "known_error": "We have no test on magnets, whose masses depend strongly on the functional and the U."}, "notes": ["A carrier's mass is the harmonic mean over directions.", "The distance to the next band is the least at one k-point, among the states within 0.1 eV of the edge.", "The moments are held in their order, which a real crystal may have lost at 300 K. Another order, even of nearly the same energy, can halve or double a heavy mass.", "Values are capped at 50 mₑ. A heavier mass is only rough, and the interpolation's noise can make it far too light.", "These masses can depend strongly on the U, and with the same U two codes differed by a quarter in one of our tests. Real carriers in such a crystal may hop as small polarons, which are left out.", "Coordinates of k are in the reciprocal axes of the conventional cell.", "The remaining notes are on the crystal's structure and ground state.", "In our tests on oxides, the gap in r²SCAN with a U missed measured ones by 0.5 eV on average, and was about as often too wide as too narrow.", "r²SCAN+U can choose the wrong magnetic order, or give one to a crystal that really has none."], "caution": "Some of these results are doubtful; see the notes after them.", "structure": {"cell": {"a": 5.607, "b": 5.631, "c": 9.403, "beta": 125.93}, "sites": [["La", "4e", 0.258, 0.0329, 0.7506], ["Mn", "2a", 0, 0, 0], ["Cr", "2d", 0.5, 0, 0.5], ["O", "4e", 0.172, 0.014, 0.2436], ["O", "4e", 0.2611, 0.7111, 0.0392], ["O", "4e", 0.3271, 0.2201, 0.0384]], "relaxed_in": "r²SCAN+U (U = 1.7 eV on Mn and 1 eV on Cr)", "starting_structure": "a calculated one from the Materials Project"}, "values": {"electron_mass_mₑ": 1.2, "electron_masses_by_direction_mₑ": {"normal to the ab plane": 0.84, "along a": 1.5, "along b": 1.5}, "electron_density_of_states_mass_mₑ": 1.2, "effective_density_of_conduction_states_at_300_K_per_cm3": 3.3e+19, "conduction_bottom_at": "zone-boundary point k = (0.5, 0.5, −0.5)", "distance_to_the_next_conduction_band_of_its_spin_eV": 1.63, "hole_mass_mₑ": 1.3, "hole_masses_by_direction_mₑ": {"along b": 0.87, "along a": 0.9, "normal to the ab plane": "over 50"}, "hole_density_of_states_mass_mₑ": 2.4, "effective_density_of_valence_states_at_300_K_per_cm3": 9.5e+19, "valence_top_at": "zone-boundary point k = (0.5, 0, −0.5)", "distance_to_the_next_valence_band_of_its_spin_eV": 0.64}, "ground_state": {"method": "r²SCAN+U", "program": "dft", "energy_above_hull_meV_per_atom": 26, "magnetic_order": "antiferromagnetic"}, "notes_on_the_results": {"notes": ["Holes, whose edge lies at the zone-boundary point k = (0.5, 0, −0.5): 0.87 mₑ along b, 0.90 along a and 140 normal to the ab plane, with a harmonic mean of 1.33. Their density-of-states mass, with all bands and valleys, is 2.43 mₑ. At the edge's own wavevector, the next band of its spin lies 0.80 eV lower. Among the states within 0.1 eV of the edge, that vertical distance falls to about 0.64 eV.", "The gap of these bands, 0.70 eV, is well under HSE06's, 2.05, but HSE06 can overstate the gaps of such compounds, so either may be the nearer.", "The remaining notes are on the crystal's structure and ground state.", "Another structure of this formula, one from the Materials Project in space group P-1, lies 6 meV per atom below the crystal."]}, "run_times": {"this_property": ["r²SCAN+U single point with band energies, 5 runs (20 atoms, 160 k-points, spin-polarised): from 46 s (bands at 110 k-points) to 95 s (bands at 262 k-points) on 16 vCPUs (AMD EPYC), summing to 5.8 min.", "BoltzTraP2, band interpolation and Boltzmann transport (20 atoms, 4 bands, 635 irreducible k-points): 7 s on 4 vCPUs (Intel Xeon).", "Together these used 93 vCPU-minutes."]}}